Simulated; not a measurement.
{"film": "amorphous MgAl₂O₄", "guest": "Ga", "method": "Plane-wave PAW DFT in our DFT code, at Γ, in fixed periodic cells with one added atom of the guest. Many starts were proposed by a learned potential, and r²SCAN found every structure here, with a cutoff of 330 eV, coarse grids and a held total spin. Energies are single points at those structures, with a free spin and the program's search for lower electronic states, in r²SCAN, r²SCAN+rVV10 and PBEsol at 570 eV, and in HSE06 and DD-PBE0 at 510 eV. (The cutoffs are smooth, and the program's warnings quote their upper ends, 10% higher.) Another method may prefer another site, spin or path than r²SCAN's. DD-PBE0 is PBE0 with 1/ε∞ of exact exchange, here 0.36. A full shell with a wide gap was tested for a magnetic state only in r²SCAN. There is no spin–orbit coupling, and no thermal or zero-point term. A cell's highest filled and lowest empty Kohn–Sham levels are given where they lie at the guest, shifted for its images, which can put them outside the gap.", "cells": "The film is modelled by 6 periodic cells, with no surface, which were chosen from 8 for a low energy and a wide gap. First the learned potential PET-MAD-S 1.6 quenched them from the melt at a median rate of about 60 K/ps, with springs to keep hot anions from pairing. r²SCAN, in an earlier build of our DFT code, then aged each by keeping whichever of over 100 local disturbances lowered it, and r²SCAN+rVV10 relaxed it to zero stress. This record uses 2 of them.", "check_against_measurements": "We found no measured energy of solution or charge level to check these against. Ten ions' bonds in silica, two silicate glasses and As₂Se₃ were a mean of 3.7% from those in X-ray absorption, and mostly too long, which missed our mark of 3%. The measured ions have compensating charges nearby, which these lack, and six are in a glass of another composition.", "known_errors": "Cells scatter by a median 0.14 eV, and in 10 trials another seed's first search moved the stablest energy by a mean of 0.15 eV (each about 6% of a typical one), and at worst by 0.65 eV. In cells four times as large, 9 energies at charge +1 moved by a mean of 0.02 eV (about 1%), 16 at +2 by 0.10 eV (2%), and 10 at higher charges by 0.25 eV (5%), and at worst by 0.53 eV. About a tenth of charged sites have a potential that is centred away from the guest, and can be further off. VASP's r²SCAN, at the same structures, differed from 21 energies of solution by a mean of 0.04 eV (1.5%). A search twice as hard found a site over 0.1 eV lower for 16 of 81 charges, and ended that much higher for 3. Real films have rarer and deeper sites, and other defects, than a few small cells do, and their density may differ.", "film_alone": {"atoms_in_a_cell": {"Al": 30, "Mg": 15, "O": 60}, "density_g_per_cm3": 3.11, "r²SCAN_permittivity_at_Γ_as_a_median_of_three_cells": {"static": 8.49, "optical": 2.79}, "gap_at_Γ_eV": {"r²SCAN": 4.29, "r²SCAN+rVV10": 4.22, "PBEsol": 3.54, "HSE06": 5.33, "DD-PBE0": 7.17}}, "definitions": "An energy of solution is that of moving one atom from its own crystal (orthorhombic (α) Ga, relaxed in each semilocal method on a dense mesh), or from the vacuum, to the lowest site found in a cell. Any electrons go to or from the middle of that method's gap. A real contact sets another Fermi level, and each eV higher adds the charge × 1 eV, so a negative energy needn't mean that the metal dissolves. A charge is the whole cell's, and needn't be the guest's oxidation state. Its images are corrected by Kumagai and Oba's scheme. Charges from 0 to +3 were tried. A learned potential relaxed over 100 starts in a cell, in its voids and its bonds, and at each charge r²SCAN relaxed the lowest few and some others. In cell 1 r²SCAN also started from low sites found there for Fe and Ir. In cell 2 r²SCAN also started from low sites found there for W and Pt. The guest replaces no atom, so a slow reaction with the film could end lower. A charge has values only if r²SCAN leaves no loose electron, hole or spin in the film in at least half of the cells, though the film's own bonds may take up or give a pair of electrons. A level under 0 or over the gap lies in a band. Two of the film's atoms count as bonded up to 0.33 Å over their covalent radii's sum, unless both are Si, Ge, B or P and they share two or more N, O or C neighbours. A bond is listed as broken or made only if their distance also changes by over 0.5 Å, and a metal's contacts with metals, Si or Ge aren't listed.", "stablest_charge_at_mid-gap": {"r²SCAN": "+1", "r²SCAN+rVV10": "+3", "PBEsol": "+3", "HSE06": "+3", "DD-PBE0": "+3"}, "its_mean_energy_of_solution_eV": {"from_its_crystal": {"r²SCAN": 1.04, "r²SCAN+rVV10": 0.84, "PBEsol": 0.5}, "from_the_free_atom": {"r²SCAN": -1.8, "r²SCAN+rVV10": -2.19, "PBEsol": -2.56, "HSE06": -2.41, "DD-PBE0": -3.02}}, "references'_moments_μB": {"the_free_atom": 1.0}, "mean_charge_levels_over_the_valence_edge_eV": {"r²SCAN": {"+3/+1": 2.11, "+1/0": 3.99}, "r²SCAN+rVV10": {"+3/+1": 2.11, "+1/0": 3.98}, "PBEsol": {"+3/+1": 1.84, "+1/0": 3.73}, "HSE06": {"+3/+1": 2.97, "+1/0": 4.86}, "DD-PBE0": {"+3/+1": 4.11, "+1/0": 5.95}}, "methods_agree_on": {"the_stablest_charge": false, "the_sign_from_its_crystal": true, "the_sign_from_the_free_atom": true}, "by_charge": {"0": {"mean_from_its_crystal_eV": {"r²SCAN": 2.88, "r²SCAN+rVV10": 2.71, "PBEsol": 2.6}, "mean_from_the_free_atom_eV": {"r²SCAN": 0.05, "r²SCAN+rVV10": -0.32, "PBEsol": -0.46, "HSE06": 0.4, "DD-PBE0": 0.4}, "r²SCAN_lowest_sites": {"cell 1": {"from_its_crystal_eV": 3.32, "film's_bonds_changed": {"made": {"Mg–O": 1}}, "neighbours_Å": "O 2.07, O 2.31, Al 2.50, Al 2.59", "guest's_Bader_charge_e": 0.05, "cell's_moment_μB": 1.0, "guest's_Hirshfeld_moment_μB": 0.36, "highest_filled_level": {"over_the_film's_valence_edge_eV": 3.43, "share_on_the_guest": 0.37}, "atoms_within_3.6_Å_of_the_guest_xyz": "O -0.90 -0.86 1.66; O 0.46 2.24 0.32; O -2.10 -0.95 -0.95; Al 2.34 -0.81 -0.28; Al -0.91 2.24 -0.93; Al -1.40 -0.46 -2.63; O 2.39 -0.84 1.63; O 2.78 0.95 -0.68; Al -2.17 -1.92 0.88; O 1.96 -1.04 -2.11; O 1.63 -2.63 -0.26; Al -3.08 0.39 -0.33; O -2.46 1.96 0.15; O -1.68 1.32 -2.32; Mg 0.89 -1.78 2.47; Al 2.19 2.40 0.03; Al -1.21 0.11 3.14; Mg 2.04 1.01 -2.52; Al 1.00 -2.60 -2.10; O -0.71 -2.14 -2.73; O 0.55 2.54 -2.42"}, "cell 2": {"from_its_crystal_eV": 2.45, "film's_bonds_changed": "none", "neighbours_Å": "O 2.29, O 2.46, Al 2.86, Mg 3.23", "guest's_Bader_charge_e": 0.14, "cell's_moment_μB": 1.0, "guest's_Hirshfeld_moment_μB": 0.4, "highest_filled_level": {"over_the_film's_valence_edge_eV": 3.34, "share_on_the_guest": 0.42}, "atoms_within_3.6_Å_of_the_guest_xyz": "O -0.21 1.06 2.02; O 1.40 1.99 -0.30; Mg 1.80 1.47 1.63; Al 2.12 -1.73 0.85; Al -1.40 -0.08 2.70; O 0.06 -2.21 -2.15; O 0.81 -2.91 0.73; O 2.64 -1.39 -0.91; O -1.25 0.42 -2.84; O -2.50 -1.11 1.69; Mg -3.15 -0.70 -0.13; O -2.96 1.26 -0.42; O 1.44 0.59 -2.87; O 3.18 -0.12 1.18; Al 2.28 1.69 -1.86; Al -1.27 -1.33 -2.88; Al 0.40 -3.37 -0.90; Mg 1.77 -1.39 -2.71; Al -2.55 1.34 -2.11; O -2.64 -1.71 -1.73"}}}, "+1": {"mean_from_its_crystal_eV": {"r²SCAN": 1.04, "r²SCAN+rVV10": 0.84, "PBEsol": 0.64}, "mean_from_the_free_atom_eV": {"r²SCAN": -1.8, "r²SCAN+rVV10": -2.19, "PBEsol": -2.42, "HSE06": -1.8, "DD-PBE0": -1.97}, "r²SCAN_lowest_sites": {"cell 1": {"from_its_crystal_eV": 1.41, "charge_correction_in_that_eV": 0.24, "film's_bonds_changed": {"made": {"Mg–O": 1}}, "neighbours_Å": "O 1.97, O 2.08, O 2.44, Al 2.52", "guest's_Bader_charge_e": 0.69, "cell's_moment_μB": 0, "highest_filled_level": {"over_the_film's_valence_edge_eV": 0.83, "share_on_the_guest": 0.37}, "atoms_within_3.6_Å_of_the_guest_xyz": "O -0.87 -0.71 1.62; O -1.81 -0.55 -0.87; O 0.45 2.39 0.20; Al 2.42 -0.56 -0.40; O 2.34 -0.55 1.50; O 1.61 -2.35 -0.33; Al -2.14 -1.75 0.79; Al -0.86 2.61 -0.99; Al -1.33 -0.24 -2.71; O -1.42 1.51 -2.25; O 1.99 -0.79 -2.20; Mg 0.96 -1.60 2.46; Al -3.03 0.64 -0.39; O 2.84 1.18 -0.77; O -2.35 2.18 0.11; Al -1.17 0.31 3.09; Al 1.04 -2.36 -2.19; Al 2.20 2.62 -0.07; O -0.69 -1.92 -2.82; O -1.64 -3.13 -0.21; Mg 2.11 1.27 -2.61"}, "cell 2": {"from_its_crystal_eV": 0.67, "charge_correction_in_that_eV": 0.23, "film's_bonds_changed": "none", "neighbours_Å": "O 2.22, O 2.28", "guest's_Bader_charge_e": 0.76, "cell's_moment_μB": 0, "highest_filled_level": {"over_the_film's_valence_edge_eV": 0.32, "share_on_the_guest": 0.45}, "atoms_within_3.6_Å_of_the_guest_xyz": "O 1.44 1.68 -0.07; O -0.07 0.72 2.16; O -1.15 0.14 -2.54; O -2.67 0.94 -0.17; Mg 1.91 1.25 1.92; O 1.51 0.30 -2.60; O 0.12 -2.52 -1.93; Al -1.28 -0.39 2.91; O 2.67 -1.67 -0.65; Al 2.37 1.42 -1.64; Mg -3.10 -1.00 0.10; O 0.83 -3.00 0.98; Al -2.47 1.07 -1.90; O -2.35 -1.42 1.88; Al -1.20 -1.62 -2.67; Al 2.37 -2.20 1.09; O 3.12 -0.46 1.45; Mg 1.83 -1.69 -2.47; Al 0.92 3.40 -0.04; O -2.56 -1.98 -1.50"}}}, "+2": {"mean_from_its_crystal_eV": {"r²SCAN": 1.85, "r²SCAN+rVV10": 1.62, "PBEsol": 1.47}, "mean_from_the_free_atom_eV": {"r²SCAN": -0.98, "r²SCAN+rVV10": -1.41, "PBEsol": -1.6, "HSE06": -1.26, "DD-PBE0": -1.65}, "r²SCAN_lowest_sites": {"cell 1": {"from_its_crystal_eV": 2.33, "charge_correction_in_that_eV": 0.91, "film's_bonds_changed": {"broken": {"Mg–O": 1}}, "neighbours_Å": "O 1.90, O 1.98, O 2.04, Al 2.60", "guest's_Bader_charge_e": 1.27, "cell's_moment_μB": 1.0, "guest's_Hirshfeld_moment_μB": 0.4, "highest_filled_level": {"over_the_film's_valence_edge_eV": 0.5, "share_on_the_guest": 0.36}, "lowest_empty_level": {"over_the_film's_valence_edge_eV": 1.79, "share_on_the_guest": 0.37}, "atoms_within_3.6_Å_of_the_guest_xyz": "O -0.85 -0.84 1.47; O -1.61 -0.60 -0.98; O 0.37 2.00 0.02; Al 2.42 -0.76 -0.58; O 2.19 -0.61 1.28; Al -0.93 2.48 -1.21; Al -2.11 -1.93 0.62; O 1.74 -0.86 -2.30; O 1.60 -2.51 -0.49; Mg 0.94 -1.79 2.31; Al -3.01 0.49 -0.60; O 2.82 0.99 -0.95; O -2.38 2.04 -0.07; O -1.49 1.36 -2.45; Al -1.20 0.14 2.97; Al -1.33 -0.39 -2.89; Al 2.18 2.42 -0.26; Mg -0.16 3.07 1.66; O -1.14 1.85 2.81; Al 0.95 -2.51 -2.35"}, "cell 2": {"from_its_crystal_eV": 1.38, "charge_correction_in_that_eV": 0.73, "film's_bonds_changed": {"broken": {"Al–O": 1, "Mg–O": 1}, "made": {"Al–O": 1, "Mg–O": 2}}, "neighbours_Å": "O 1.87, O 1.97, O 2.00", "guest's_Bader_charge_e": 1.35, "cell's_moment_μB": 1.0, "guest's_Hirshfeld_moment_μB": 0.52, "highest_filled_level": {"over_the_film's_valence_edge_eV": 0.93, "share_on_the_guest": 0.5}, "lowest_empty_level": {"over_the_film's_valence_edge_eV": 2.47, "share_on_the_guest": 0.41}, "atoms_within_3.6_Å_of_the_guest_xyz": "O 0.53 1.60 0.81; O 0.60 0.30 -1.85; O 1.46 -1.36 0.17; O -2.02 0.15 -1.78; O -0.91 -2.51 -1.20; Al 2.13 1.17 -1.87; Al 2.99 -0.48 0.55; Mg 0.97 1.27 2.69; Mg 0.58 -1.99 -2.35; Al 1.36 -2.11 1.90; O 2.23 -0.37 2.22; Al -0.72 0.56 -3.09; O 3.13 0.89 -0.47; Al -2.27 -1.59 -1.78; Al 0.01 3.28 0.68; O -0.87 0.71 3.24; O -0.13 -2.97 1.73"}}}, "+3": {"mean_from_its_crystal_eV": {"r²SCAN": 1.11, "r²SCAN+rVV10": 0.84, "PBEsol": 0.5}, "mean_from_the_free_atom_eV": {"r²SCAN": -1.73, "r²SCAN+rVV10": -2.19, "PBEsol": -2.56, "HSE06": -2.41, "DD-PBE0": -3.02}, "r²SCAN_lowest_sites": {"cell 1": {"from_its_crystal_eV": 1.15, "charge_correction_in_that_eV": 1.5, "film's_bonds_changed": {"broken": {"Mg–O": 5}, "made": {"Mg–O": 4}}, "neighbours_Å": "O 1.85, O 1.91, O 1.91, O 2.09, O 2.28", "guest's_Bader_charge_e": 1.95, "cell's_moment_μB": 0, "atoms_within_3.6_Å_of_the_guest_xyz": "O 0.37 -0.53 -1.74; O -1.20 1.48 0.01; O 0.90 -0.13 1.69; O -0.87 -1.65 0.94; O 1.83 1.33 -0.29; Al 0.13 1.26 2.46; O -2.22 -0.89 -1.52; Al -2.55 0.90 -1.18; Al 0.47 -1.89 2.25; Mg 2.03 0.58 -2.11; Al -1.00 -0.35 -2.95; Mg 1.01 -2.40 -1.83; O 2.38 -2.04 -0.60; O -1.63 0.83 2.72; O 0.63 2.76 1.66; O -1.52 1.34 -2.61; Al 1.48 3.05 0.10; O -3.39 0.30 0.35; Al 3.16 0.97 0.93; Mg -2.01 -1.17 2.69"}, "cell 2": {"from_its_crystal_eV": 1.06, "charge_correction_in_that_eV": 1.24, "film's_bonds_changed": {"broken": {"Al–O": 2, "Mg–O": 12}, "made": {"Al–O": 5, "Mg–O": 11}}, "neighbours_Å": "O 1.93, O 1.98, O 2.00, O 2.00, O 2.01, O 2.13", "guest's_Bader_charge_e": 1.99, "cell's_moment_μB": 0, "atoms_within_3.6_Å_of_the_guest_xyz": "O 1.83 0.40 -0.47; O 0.81 -1.80 0.20; O -1.51 -0.74 1.08; O -0.62 -0.41 -1.86; O -0.03 1.25 1.58; O -0.20 1.90 -0.94; Al 2.12 -1.56 -0.99; Al -0.22 1.18 -2.68; Mg -2.27 1.74 -0.89; Al -2.73 -1.23 -0.06; Al 1.71 2.22 -1.07; Al 1.25 0.81 2.69; Al -0.94 -1.28 2.70; Al -1.58 2.04 2.13; Al 3.39 0.53 0.44; Al 0.39 -3.31 1.04; O -2.20 -2.50 -1.07; Al -1.41 -1.89 -2.59; O 0.46 -0.52 3.46; O -3.39 0.01 -1.14"}}}}, "run_times": ["the guest's starting places, by geometry alone, 2 runs: 4 to 5 s each on 4 vCPUs (AMD EPYC 9755).", "relaxations with a learned potential, and not DFT, 16 runs (106 atoms): 5 to 16 s each on one shared H100.", "relaxations at each charge, in r²SCAN at the searches' cutoff, in our DFT code, 2 runs (106 atoms): 68 to 71 s each on one H100.", "relaxations at each charge, in r²SCAN at the searches' cutoff, in our DFT code, 8 runs (106 atoms): 87 to 439 s each on 4 vCPUs (AMD EPYC 9755).", "relaxations of the film with the guest taken out, in r²SCAN at the searches' cutoff, in our DFT code, 4 runs (105 atoms): 100 to 369 s each on 4 vCPUs (AMD EPYC 9755).", "single points in r²SCAN, with the search for lower states, in our DFT code, 2 runs (105 atoms): 31 to 48 s each on 8 vCPUs (AMD EPYC 9755).", "single points in r²SCAN, then r²SCAN+rVV10, then PBEsol, with the search for lower states, in our DFT code, 10 runs (105 to 106 atoms): 49 to 191 s each on 8 vCPUs (AMD EPYC, AMD EPYC 9755).", "single points in HSE06, then DD-PBE0, with the search for lower states, in our DFT code, 2 runs (105 atoms): 14 to 19 s each on one H200.", "single points in HSE06, then DD-PBE0, with the search for lower states, in our DFT code, 8 runs (106 atoms): 14 to 23 s each on one H100.", "the free atom in r²SCAN, in our DFT code (1 atoms): 166 s on 8 vCPUs (AMD EPYC).", "the free atom in r²SCAN+rVV10, in our DFT code (1 atoms): 173 s on 8 vCPUs (AMD EPYC).", "the free atom in PBEsol, in our DFT code (1 atoms): 154 s on 8 vCPUs (AMD EPYC).", "the free atom in HSE06, in our DFT code (1 atoms): 164 s on 8 vCPUs (AMD EPYC).", "the free atom in DD-PBE0, in our DFT code (1 atoms): 143 s on 8 vCPUs (AMD EPYC).", "the guest's own crystal, relaxed in r²SCAN, in our DFT code (4 atoms): 36 s on 8 vCPUs (AMD EPYC).", "the guest's own crystal, relaxed in r²SCAN+rVV10, in our DFT code (4 atoms): 31 s on 8 vCPUs (AMD EPYC).", "the guest's own crystal, relaxed in PBEsol, in our DFT code (4 atoms): 22 s on 8 vCPUs (AMD EPYC)."]}